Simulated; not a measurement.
{"title": "Diffusion of Ir through TaSi₂, by Si vacancies", "series": ["Guests in TaSi₂, on the Si site", "Ir in silicides, on a non-metal's site"], "method": "Plane-wave PAW DFT in our DFT code, in a neutral periodic cell of the ideal crystal, of fixed size, at 0 K, with no zero-point energy or spin–orbit coupling. The learned potential PET-OMat-S 1.0 proposed starting structures, and gives none of the values. r²SCAN relaxed them with quicker settings: a 2×2×2 k-mesh, a smearing of 0.2 eV, coarser grids, larger cores for a host's late metals, and plane waves that fade out around 390 eV. r²SCAN's energies are single points at those structures, on a 5×5×5 mesh (interpolated from a coarser one) with that cutoff at 570 eV and a search for lower electronic and magnetic states, and are extrapolated from a smearing of 0.1 eV to none. PBEsol, RPBE and optB86b-vdW gave single points on the coarse mesh, with spin only where r²SCAN has moments and with those structures stretched to each one's own lattice, and take r²SCAN's correction for the mesh. Tantalum has 13 valence electrons.", "search": "The potential found 33 forms and tried 79 paths between them. r²SCAN then made 20 relaxations, screened the saddles that could matter by single points, and made 12 climbing-image elastic bands, from bent starts. No saddle's vibrations were calculated. The search allows one vacancy, within 5.5 Å of the guest, and at most one host atom on a wrong site, so it leaves out clusters of vacancies. This is diffusion through the perfect lattice, while in a real film grain boundaries are often much faster.", "definitions": "The migration barrier is the highest saddle of the lowest path found on which the guest can travel without end, over the defect's lowest form. The pair has to travel as a whole, so the vacancy must also get round the guest, or leave it and come back. A binding energy is positive where the two attract. The activation energies are the highest saddle over the lone guest on its site, with and without the cost of making the vacancy, and hold at low temperature while few guests are paired. But where a vacancy costs less than the binding energy, most guests on these sites are paired in equilibrium, so the one with equilibrium vacancies counts from the pair, and equals the migration barrier. Clusters aren't allowed for. A guest that prefers another sort of site has to pay that difference too. A removed host atom goes to a reservoir at either of two limits. Each is where the host meets that pure element (body-centred cubic Ta; diamond-cubic Si) or, if that comes first, where the other element's vacancies cost nothing. Each method has its own limits, which are named as in r²SCAN. These are outer bounds, which ignore antisites, the host's other compounds and any that the guest would form. A relaxation volume is by how much the defect would swell the crystal at a fixed shape (which the bulk modulus also assumes), and directions are on the conventional cell's three axes.", "known_errors": "Against measurements, the main method's activation energies with equilibrium vacancies, taken at a pure element's chemical potential or midway between the two and not at these records' narrower limits, were 51% off on average (2.25 eV, and at worst 101% too high, for Mo in MoSi₂) for 10 cases in TiC, ZrC, NbC, NiAl, MoSi₂, TiSi₂, CoSi₂ and TiN, and 9 were too high. That misses our mark for the values. The other functionals erred alike. The cell's size and the search's limits explain a part. The rest, which wasn't tested, is probably that real samples are off stoichiometry, and diffuse by clusters of defects or along boundaries. So diffusion in a real film may be many decades faster. The barrier wasn't checked apart from the other terms. In tests, a final mesh 1.6 times as dense moved 9 barriers by 0.01 eV on average (0.4% of their size, and 0.03 eV at most), and 21 vacancies' formation energies by 0.03 eV on average (1.4% of their size, and 0.13 eV at most). Cells of twice the size moved 14 barriers by 0.09 eV on average (3.0% of their size, and 0.39 eV at most), and 12 vacancies' formation energies by 0.07 eV on average (2.3% of their size, and 0.29 eV at most). VASP in our DFT code's place moved 7 barriers by 0.01 eV on average (0.3% of their size, and 0.02 eV at most), and 4 vacancies' formation energies by 0.01 eV on average (0.3% of their size, and 0.02 eV at most). The search can miss a lower path or form. Of 53 routes that a test searched again, twice as hard and with other potentials, 4 ended with a saddle or a resting form over 0.1 eV lower, and 2 with one that much higher, by up to 23% of the barrier. Binding energies are less sure in proportion. The denser mesh moved 7 of them by 0.03 eV on average (9% of their size, and 0.06 eV at most), and the larger cells moved 10 by 0.04 eV (10%, and 0.14 eV at most).", "host": {"name": "TaSi₂", "structure": "CrSi₂ type", "space_group": "P6_222 (180)", "r²SCAN lattice constants, Å": [4.777, 4.777, 6.556], "r²SCAN bulk modulus, GPa": 196, "supercell": "162 sites, at least 13.11 Å from their images", "formation energy, eV per atom": {"r²SCAN": -0.46, "PBEsol": -0.58, "RPBE": -0.44, "optB86b-vdW": -0.45}, "r²SCAN mean Bader charges, e": {"Ta": 0.94, "Si": -0.47}, "r²SCAN chemical potentials, in eV from the pure elements'": {"Ta-rich": {"Ta": 0.0, "Si": -0.69}, "Si-rich": {"Ta": -1.38, "Si": 0.0}}}, "values": {"migration barrier, eV": {"r²SCAN": 1.15, "PBEsol": 0.97, "RPBE": 0.94, "optB86b-vdW": 0.93}, "vacancy's formation energy, eV": {"against pure Si": {"r²SCAN": 1.99, "PBEsol": 2.32, "RPBE": 1.81, "optB86b-vdW": 1.97}, "Ta-rich": {"r²SCAN": 1.3, "PBEsol": 1.44, "RPBE": 1.15, "optB86b-vdW": 1.29}, "Si-rich": {"r²SCAN": 1.99, "PBEsol": 2.32, "RPBE": 1.81, "optB86b-vdW": 1.97}}, "activation energy with equilibrium vacancies, eV": {"Ta-rich": {"r²SCAN": 1.92, "PBEsol": 2.11, "RPBE": 1.79, "optB86b-vdW": 1.92}, "Si-rich": {"r²SCAN": 2.61, "PBEsol": 2.98, "RPBE": 2.46, "optB86b-vdW": 2.6}}, "binding energy of the lowest pair, eV": {"r²SCAN": 0.53, "PBEsol": 0.31, "RPBE": 0.3, "optB86b-vdW": 0.3}, "activation energy at a fixed concentration of vacancies, eV": {"r²SCAN": 0.62, "PBEsol": 0.66, "RPBE": 0.64, "optB86b-vdW": 0.63}, "r²SCAN binding energy of a pair 5.45 Å apart, partly with the quicker settings, eV": -0.03, "the path's highest hop that moves the guest": {"in which": "the guest moves 2.36 Å", "its top over the lowest pair, eV": {"r²SCAN": 1.07, "PBEsol": 0.97, "RPBE": 0.94, "optB86b-vdW": 0.93}}, "directions": "That barrier is for travel along [0 0 1] or any equivalent. A vacancy that goes further than 5.5 Å from the guest wasn't tried, and might open more directions at that barrier.", "migration barrier in all three dimensions (an upper bound), eV": {"r²SCAN": 1.34, "PBEsol": 1.19, "RPBE": 1.13, "optB86b-vdW": 1.12}, "agreement": "r²SCAN, PBEsol, RPBE and optB86b-vdW put the migration barrier from 0.93 to 1.15 eV, a spread of 19% of r²SCAN's value."}, "rates": {"about": "Each is log₁₀ of a rate in s⁻¹, as ν exp(−E/kT) with that functional's energy. ν is 4.8 THz, the frequency in a sine-shaped well of the limiting hop's r²SCAN height, length and mass. That leaves out the entropy and the number of equivalent hops, which can add two or more decades, and an error of 0.1 eV is 0.75 decades at 400 °C.", "one pair's passages over the highest saddle": {"100 °C": {"r²SCAN": -2.8, "PBEsol": -0.4, "RPBE": -0.1, "optB86b-vdW": 0.1}, "400 °C": {"r²SCAN": 4.1, "PBEsol": 5.4, "RPBE": 5.6, "optB86b-vdW": 5.7}, "800 °C": {"r²SCAN": 7.3, "PBEsol": 8.1, "RPBE": 8.2, "optB86b-vdW": 8.3}}}, "the lowest form, in r²SCAN": {"form": "The guest lies off the sites, 1.31 Å from the nearest. Empty sites: Si (1.3 Å from the guest), Si (1.3 Å from the guest).", "guest's nearest atoms' distances, Å": {"Si": [2.5, 2.5, 2.5, 2.5], "Ta": [2.59, 2.59, 3.2, 3.2, 3.2, 3.2]}, "guest's Bader charge, e": -1.3, "guest's Bader volume, Å³": 21.5, "guest's moment, μB": 0.0, "relaxation volume, Å³": 0.3, "atoms around the guest (x y z from it, Å)": "Si -0.02 1.34 2.11; Si 0.02 -1.34 2.11; Si 1.15 -0.69 -2.11; Si -1.16 0.68 -2.11; Ta -1.29 2.24 0.00; Ta 1.29 -2.24 0.00; Ta 2.37 -0.03 2.15; Ta -2.37 0.03 2.15; Ta 1.16 2.06 -2.15; Ta -1.16 -2.07 -2.15"}, "the highest saddle, in r²SCAN": {"on a hop in which": "an atom of Si moves 2.47 Å", "that atom's nearest atoms' distances, Å": {"Ir": [2.41], "Ta": [2.45, 2.48], "Si": [2.53, 2.8, 2.85]}, "guest's nearest atoms' distances, Å": {"Si": [2.41, 2.51, 2.53, 2.74, 2.77, 3.1], "Ta": [2.66, 2.72, 2.73, 2.79, 2.93]}, "guest's Bader charge, e": -1.53, "guest's Bader volume, Å³": 19.4, "guest's moment, μB": 0.0, "relaxation volume, Å³": 5.7, "atoms around the guest (x y z from it, Å)": "Si -1.61 -1.47 1.01; Si 0.04 -1.26 -2.17; Si -1.10 0.72 2.17; Ta 1.34 -0.63 2.21; Ta 0.12 1.47 -2.29; Ta -2.31 1.45 -0.03; Si 0.18 2.73 0.00; Si 2.47 -1.25 -0.07; Ta 0.17 -2.78 -0.11; Ta 2.54 1.47 -0.03; Si -2.19 0.00 -2.19; Si 1.33 2.20 2.16; Si 2.55 0.04 -2.22"}, "path": {"about": "Energies here are r²SCAN's with the quicker settings, over form A, which is the lowest with the final ones. These hops can be repeated without end, and each round advances the guest by 2.19 Å along [0 0 1] on average.", "forms": {"A": {"energy, eV": 0.0, "form": "The guest lies off the sites, 1.31 Å from the nearest. Empty sites: Si (1.3 Å from the guest), Si (1.3 Å from the guest)."}, "B": {"energy, eV": 0.46, "form": "The guest is on a site of Si, 0.25 Å from its centre. Empty site: Si (2.4 Å from the guest)."}, "C": {"energy, eV": 0.3, "form": "The guest is on a site of Si, 0.19 Å from its centre. Empty site: Si (3.0 Å from the guest)."}, "D": {"energy, eV": 0.56, "form": "The guest is on a site of Si, 0.1 Å from its centre. Empty site: Si (2.5 Å from the guest)."}}, "hops": [{"from": "A", "to": "B", "in which": "the guest moves 1.06 Å", "top, eV": 0.48}, {"from": "B", "to": "C", "in which": "an atom of Si moves 2.47 Å", "top, eV": 1.13}, {"from": "C", "to": "D", "in which": "an atom of Si moves 2.47 Å", "top, eV": 0.8}, {"from": "D", "to": "D", "in which": "the guest moves 2.36 Å", "top, eV": 1.13}, {"from": "D", "to": "C", "in which": "an atom of Si moves 2.47 Å", "top, eV": 0.8}, {"from": "C", "to": "B", "in which": "an atom of Si moves 2.47 Å", "top, eV": 1.13}, {"from": "B", "to": "A", "in which": "the guest moves 1.06 Å", "top, eV": 0.48}]}, "run_times": ["r²SCAN relaxation of the perfect supercell, in our DFT code (162 atoms): 145 s on 16 vCPUs (AMD EPYC).", "r²SCAN single points at the full cutoff, on the fine mesh with a search for lower electronic states, and on the coarse mesh, in our DFT code, 8 runs (161 to 162 atoms): 762 to 2,030 s each on 32 vCPUs (AMD EPYC, Intel Xeon).", "single points in PBEsol, RPBE, optB86b-vdW, in our DFT code, 4 runs (161 to 162 atoms): 394 to 1,873 s each on 8 vCPUs (AMD EPYC, Intel Xeon).", "relaxations of a reference crystal or molecule in each functional, in our DFT code, 8 runs (1 to 9 atoms): 8 to 128 s each on 8 vCPUs (AMD EPYC).", "a search for forms and paths with the learned potential PET-OMat-S 1.0, which only proposes structures (161 atoms): 767 s on 8 vCPUs (AMD EPYC).", "a stretch of the search for the lowest path, which is many r²SCAN relaxations and elastic bands, in our DFT code, 5 runs (161 atoms): 4 to 3,576 s each on 16 vCPUs (AMD EPYC, Intel Xeon).", "a search for single sites' forms with the learned potential PET-OMat-S 1.0, which only proposes structures, 2 runs (161 to 162 atoms): 48 to 224 s each on 4 vCPUs (Intel Xeon).", "r²SCAN relaxations of one site, in our DFT code, 2 runs (161 to 162 atoms): 329 to 358 s each on 8 vCPUs (AMD EPYC, Intel Xeon)."]}